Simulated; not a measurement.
{"formula": "Rb2LiDyBr6", "space_group": "Fm-3m", "property": "orbital make-up of the electronic states", "method": {"name": "r²SCAN+rVV10, with Löwdin's projections of the states", "program": "our DFT code", "known_error": "In our tests on 61 crystals, our DFT code and VASP agreed within 0.05 eV on a centre and 1 point on a share nine times in ten, but another choice of orbitals often changes a share by 10 to 60% of itself, and typically moves a centre by 0.1 eV, or by 0.3 for an early metal's d and 0.7 for a metal's p."}, "notes": ["Our DFT code projects the states on free atoms' orbitals, made orthogonal by Löwdin's method, and our own script averages over energy, so counts and shares are approximate.", "A shell's centre is the mean energy of the middle 80% of its filled states, over all its element's atoms, and its marks are the means around their 10% and 90% points. Its count includes its share of the bonds, so a formally empty shell has one too.", "Energies are from the valence-band top, and states are counted down to −17 eV. A shell may have gaps between its marks, so its centre is a mean and needn't be a level. Weight in a distant band can pull a mark far out, and the centre too.", "The shares of the highest filled and the lowest empty state are means over any states that are degenerate with them. Those within 0.3 eV can differ, since a flatter band nearby can outweigh that state.", "The rest of the states lies in shells that aren't named, such as most elements' outer s, or in no orbital, as between the atoms. Most metals' empty p shells aren't projected on, so their neighbours' counts and shares take in part of that weight.", "The d shell of Dy is wide enough to take in part of the neighbours' states, so its weight in the filled states can be too high.", "These states are calculated without spin–orbit coupling, which would split Br 4p and Rb 4p.", "The remaining notes are on the crystal's structure and ground state.", "Dy is calculated as trivalent, with its 4f electrons held in the core, so their moment and levels are left out. Its PAW file is pslibrary's, regenerated with an added f projector that was set by agreement with VASP.", "The gap in r²SCAN+rVV10 is usually too narrow, but the 4f levels that are left out, above all Pr's and Tb's, can really lie inside a wide gap, and make the real one narrower still."], "structure": {"cell": {"a": 10.848}, "sites": [["Rb", "8c", 0.25, 0.25, 0.25], ["Li", "4a", 0, 0, 0], ["Dy", "4b", 0.5, 0.5, 0.5], ["Br", "24e", 0.246, 0, 0]], "relaxed_in": "r²SCAN+rVV10", "starting_structure": "a calculated one from the Materials Project"}, "values": {"filled_shells": {"Rb 4p": {"electrons_per_atom": 6.0, "centre_eV": -9.43, "lower_mark_eV": -9.4, "upper_mark_eV": -9.4}, "Dy 5d": {"electrons_per_atom": 1.8, "centre_eV": null, "lower_mark_eV": null, "upper_mark_eV": -1.2}, "Br 4p": {"electrons_per_atom": 5.6, "centre_eV": -1.31, "lower_mark_eV": -2.5, "upper_mark_eV": -0.4}}, "shares_within_0.3_eV_of_the_valence_band_top_percent": {"Br 4p": 99, "the rest": 1}, "shares_within_0.3_eV_of_the_conduction_band_bottom_percent": {"Dy 5d": 78, "Br 4p": 10, "the rest": 12}, "shares_of_the_highest_filled_state_percent": {"Br 4p": 100}, "shares_of_the_lowest_empty_state_percent": {"Dy 5d": 77, "Br 4p": 10, "the rest": 13}}, "ground_state": {"method": "r²SCAN+rVV10", "program": "our DFT code", "energy_above_hull_meV_per_atom": 11, "magnetic_order_without_4f_moments": "none"}, "notes_on_the_results": {"notes": ["Part of Dy 5d lies far down, among the s bands, which pull its lower mark down to −13.4 eV, and can pull its centre too, which comes out at −3.11 eV, so neither is given as a value.", "The highest energy at which Rb 4p holds most of the states is −9.40 eV, and the next band begins 5.85 eV above that."]}, "run_times": {"this_property": ["Our DFT code, r²SCAN+rVV10 single point with density of states (10 atoms, 4×4×4 k-mesh, 9×9×9 k-mesh for the density of states): 10 s on 16 vCPUs (AMD EPYC)."]}}